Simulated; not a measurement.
{"formula": "CdInPS", "space_group": "R3m", "property": "point defect", "of": {"defect": "F on S's site"}, "method": {"name": "HSE06 supercell at one k-point, with the atoms held where r²SCAN+rVV10 left them after a search in PBEsol, and corrected for its size", "program": "VASP 6.6.1, with our DFT code for the band gap and the permittivities, and pydefect 0.10.1 for the correction"}, "notes": ["Charges from +1 to −1 were calculated, in a supercell of 48 atoms whose images lie 11.0 Å apart. There, at one mean-value k-point, away from Γ, VASP relaxed 13 defect structures with PBEsol, and then, with r²SCAN+rVV10, the best at each charge that the defect held. A relaxation stops, often at its first step in the second functional, once it is predicted to gain under 4 meV more in the first or 8 meV in the second, and that gain is counted. One that runs out of steps may have up to 50 meV left. The size correction (after Kumagai and Oba) uses a static permittivity of 10.6 to 10.8 by axis.", "Only the nearest neighbours are listed, so longer bonds may be left out.", "A shallow level's depth isn't the hybrid's own, since the model takes its mass and permittivity from the study in r²SCAN.", "The remaining notes are on the crystal's structure and ground state.", "The gap in r²SCAN+rVV10 is typically 20 to 30% too narrow, by our tests."], "structure": {"cell": {"a": 4.148, "c": 20.371}, "sites": [["Cd", "3a", 0, 0, 0], ["In", "3a", 0, 0, 0.4966], ["P", "3a", 0, 0, 0.1242], ["S", "3a", 0, 0, 0.6208]], "relaxed_in": "r²SCAN+rVV10", "starting_structure": "a calculated one, made by putting other elements into a structure from the Materials Project or the Crystallography Open Database and relaxing it with the learned potential PET-OMat"}, "values": {"host_band_gap_eV": 1.58, "stable_charges": [1, 0], "transition_levels": [{"charges": "+1/0", "above_valence_band_eV": 1.56, "below_conduction_band_eV": 0.01, "kind": "shallow donor"}]}, "ground_state": {"method": "r²SCAN+rVV10", "program": "our DFT code", "energy_above_hull_meV_per_atom": 12, "magnetic_order": "none"}, "notes_on_the_results": {"notes": ["VASP then ran HSE06 on three of the defect's structures and on the perfect cell, with the atoms held. Those are the states that were stable in r²SCAN or might become so, and the hybrid hasn't tested any other charge. The valence-band top is the perfect cell's highest level, moved by r²SCAN's step from its k-point to the true top, and the gap of 1.6 eV is HSE06's by our DFT code.", "As the Fermi level rises through the gap, the defect's charge goes from +1 to 0. (+1/0) is shallow: no deeper state of its electron was found, and a hydrogen-like model with a calculated band mass of 0.13 free-electron masses binds it by roughly 0.015 eV. No negative state was found to be stable in the gap (though −1 misses by only 0.01 eV).", "Counting from the valence-band top, the study from r²SCAN+rVV10's energies, in the same gap, has (+1/−1) at 1.37 eV.", "At a charge of +1, it has 1 In at 2.24 Å and 2 Cd at 2.46 to 2.51 Å, where S had 1 In at 2.53 Å and 3 Cd at 2.57 Å (of which 1 Cd is now 3.56 Å away), and lies 0.5 Å off the site."], "on_the_method": {"known_error": "Twenty donors' levels were 0.13 eV from measured ones on average, but the eight deeper than 0.1 eV were 0.3 off and the worst 1.2."}}, "run_times": {"this_property": ["Our DFT code, r²SCAN single point, 2 runs (4 atoms): 5 s (108 k-points) and 9 s (392 k-points) on 4 vCPUs (AMD EPYC).", "Our DFT code, r²SCAN single point with band energies, 2 runs (4 atoms, 108 k-points): 5 s (bands at 3 k-points) and 8 s (bands at 68 k-points) on 4 vCPUs (AMD EPYC).", "Our DFT code, HSE06 single point (4 atoms, 196 k-points): 12 s on 16 vCPUs (AMD EPYC).", "Our DFT code, r²SCAN single point with band energies (4 atoms, 196 k-points, bands at 4 k-points): 5 s on 4 vCPUs (AMD EPYC 9R45).", "Our DFT code, r²SCAN DFPT Γ-point phonons, permittivity and Born charges with their ground state (4 atoms, 256 k-points, 864-point k-mesh for the density and further k-points of its own for the field's response): 62 s on 4 vCPUs (Intel Xeon 6975P-C).", "pydefect, finite-size charge corrections, 15 runs: 2 to 3 s each on 4 vCPUs (AMD EPYC), summing to 37 s.", "Its runs, timed or not, include those on the perfect crystal, and the semilocal search for the defect's structures."]}}